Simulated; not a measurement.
{"material": "amorphous SiO₂/largely crystalline HfO₂ with an oxide layer of 50% La and 50% Sr", "family": "dipole layers between amorphous silica and largely crystalline hafnia", "design": {"dopant": "La", "codopant": "Sr", "share": 50}, "added_cations_1e14_per_cm2": {"La": 3.63, "Sr": 3.63}, "method": "Learned potentials made this structure. NEP89 quenched the two films, and PET-MAD relaxed them, and then, with every mass set to 25 u, melted the middle of the stack at 5000 K, held it at 3200 K for 4.5 ps, cooled it to 1400 K in 9 ps and then to 100 K, and relaxed it. r²SCAN at 500 eV (PAW, Γ point, dipole correction) then relaxed it for up to 12 steps, towards 0.12 eV/Å. Atoms tagged 0 stayed where the potentials put them, and those tagged 2 moved as one body. The undoped stacks' and crystalline oxides' values were calculated beforehand in the DFT code, with the same PAW files. A threshold shift is the vacuum step of a blank, which is the same stack with a layer of HfO₂, less this stack's.", "check_against_measurements": "This method missed its check: for six elements, differences between mean shifts were 0.32 V off, where 0.25 was allowed and predicting no change gives 0.44. That supports a large change's direction, and not its size. The other quantities are unchecked. Measured with Sr alone, in other stacks: the most negative of five caps of unknown dose (Kirsch et al., Applied Physics Letters, 2008), whose shifts were 0.25 to 0.6 V in size (Sivasubramani et al., VLSI Symposium 2007).", "limits": "There is no silicon channel, gate metal or fixed charge, and the layer was put at the interface by hand. The potentials have no explicit long-range electrostatics. PET-MAD's energies favour large dipoles more than r²SCAN's do, so it probably exaggerates differences between layers. The slab's free faces can set its gap. The melt's height is fixed by an assumed volume for each oxide, which the added thickness mostly repeats.", "note": "This is one small glass. Its step scatters from glass to glass by 0.6 to 1.2 V, depending on the layer, so only the mean of many is a prediction. A state's shares are as the DFT code divides it among the atoms, and another division would give other shares.", "zero_of_the_shifts": "The blank only adds HfO₂ to HfO₂, which should shift nothing, yet its vacuum step lies 0.26 ± 0.05 V from that of the stack with no layer, for an unknown cause. So the zero of these shifts is unsure by about that much, and those from the blank were mostly more negative than the measured ones.", "threshold_shift_of_all_cells_V": {"mean": -0.976, "standard_error": 0.083, "cells": 127, "mean_from_the_stack_with_no_layer": -0.716}, "r2SCAN": {"vacuum_step_hafnia_less_silica_eV": -0.817, "slab_gap_eV": 3.808, "highest_filled_state_shares": {"O": 0.93, "Si": 0.01, "Hf": 0.03, "La": 0.01, "Sr": 0.03}, "lowest_empty_state_shares": {"O": 0.41, "Si": 0.0, "Hf": 0.59, "La": 0.0, "Sr": 0.0}, "threshold_shift_V": -1.11, "largest_force_left_eV_per_angstrom": 0.1, "dopants": {"La": {"effective_coordination_number": 5.08, "oxygen_bond_angstrom": 2.419, "share_of_its_oxygens_on_Si": 0.5, "share_of_its_oxygens_on_Hf": 0.56}, "Sr": {"effective_coordination_number": 5.62, "oxygen_bond_angstrom": 2.574, "share_of_its_oxygens_on_Si": 0.71, "share_of_its_oxygens_on_Hf": 0.42}}, "Si_O_Si_bridges": 40, "oxygens_on_one_Si": 16, "O_O_bonds": 0}, "structure_from_the_learned_potentials": {"cell_angstrom": [10.5, 10.5, 29.0], "elements": "O O O O Si O O Si Si Si O O Si O O O O Si Si O O O O O Si Si O Si O O O O O Si Si Si O Si Si Si Si O O O O O O Si O O O O O O O O O O Si Si Si O O Si O O Si O O O Si O O O O O Hf O O Hf O O O O Hf O O O O O O O Hf O Hf O Hf O O Hf O O Hf Hf Hf Hf O Hf Hf O O Hf O O Hf O O O O O O Hf Hf O Hf O O O O O Hf Hf Hf O O Hf O Hf O O Hf O O O O O La La O Sr La O O O O O Sr La O O Sr Sr", "tags": "101101000001100010010001011001010111111110001101100101011110111010010001211112222122122111112211122211121112211212122121211121121212222212211222111111111111111111", "positions_angstrom": [[2.777, 5.708, 10.397], [8.428, 9.501, 7.312], [1.229, 2.503, 9.487], [9.711, 5.001, 12.688], [6.46, 1.243, 5.836], [8.482, 6.511, 10.758], [7.334, 5.438, 5.553], [0.918, 10.482, 6.35], [5.293, 10.36, 8.081], [8.407, 6.592, 6.011], [3.147, 2.494, 5.919], [7.779, 2.16, 15.54], [8.679, 8.095, 10.533], [2.041, 4.934, 5.889], [6.105, 4.55, 7.803], [6.341, 0.931, 7.428], [5.351, 0.105, 9.704], [0.314, 2.493, 8.163], [7.405, 8.448, 8.008], [7.395, 10.049, 13.749], [0.814, 1.424, 7.073], [8.409, 8.034, 5.181], [5.873, 8.886, 7.619], [5.152, 5.106, 10.072], [0.693, 5.272, 6.757], [2.472, 6.264, 15.863], [4.869, 1.528, 11.844], [3.574, 0.929, 5.964], [9.287, 2.164, 8.556], [5.018, 2.633, 9.417], [3.861, 0.274, 7.44], [1.288, 5.567, 14.974], [2.281, 0.068, 5.452], [0.822, 9.082, 9.139], [3.401, 1.419, 12.757], [9.208, 2.744, 16.1], [3.939, 5.745, 15.33], [1.535, 6.348, 9.567], [8.758, 2.358, 10.098], [9.441, 5.278, 11.143], [8.201, 8.661, 13.476], [7.872, 6.982, 7.503], [10.147, 10.115, 5.402], [5.003, 0.852, 5.166], [8.851, 8.85, 11.941], [1.828, 7.942, 9.67], [0.218, 3.897, 7.422], [5.635, 1.559, 10.403], [1.09, 10.42, 9.994], [9.927, 5.966, 5.986], [1.153, 6.205, 7.985], [4.645, 7.711, 10.631], [7.592, 0.254, 5.176], [1.718, 0.051, 15.699], [3.555, 4.084, 7.93], [7.279, 1.781, 10.557], [2.259, 5.88, 17.426], [8.718, 3.918, 10.524], [0.969, 1.374, 10.642], [6.264, 4.364, 6.171], [4.305, 6.222, 10.922], [9.894, 8.457, 9.533], [0.344, 5.606, 10.389], [4.898, 4.13, 8.843], [9.887, 1.648, 11.093], [6.743, 2.852, 5.721], [3.355, 4.049, 6.304], [8.926, 4.168, 16.864], [0.94, 9.397, 7.554], [4.732, 4.597, 5.616], [8.635, 9.6, 5.703], [7.418, 8.584, 9.632], [4.555, 9.528, 22.019], [4.672, 6.203, 18.541], [0.702, 6.915, 19.581], [3.174, 2.63, 13.777], [9.594, 2.567, 19.044], [7.324, 0.781, 23.778], [2.026, 9.526, 21.812], [0.784, 2.528, 23.401], [7.324, 7.784, 23.79], [6.831, 4.693, 14.264], [7.324, 4.277, 23.785], [4.881, 4.282, 23.827], [3.522, 9.578, 15.314], [4.88, 7.776, 23.83], [4.559, 2.53, 22.014], [9.786, 9.523, 18.86], [0.603, 1.271, 19.764], [3.125, 4.359, 20.193], [7.302, 6.078, 18.566], [4.566, 9.014, 17.331], [6.029, 2.528, 23.407], [9.802, 9.527, 22.022], [5.615, 6.309, 14.191], [9.718, 6.851, 17.221], [6.547, 2.098, 19.903], [4.882, 0.78, 23.83], [7.275, 6.037, 21.829], [6.028, 9.528, 23.41], [4.894, 8.345, 14.52], [3.365, 7.834, 20.208], [2.288, 2.588, 19.553], [0.779, 6.028, 23.403], [4.168, 9.515, 19.273], [0.917, 9.818, 19.905], [2.132, 9.471, 18.479], [3.441, 7.778, 22.298], [6.023, 6.029, 23.41], [0.738, 3.702, 18.896], [7.133, 7.439, 13.281], [8.688, 7.78, 22.312], [6.65, 6.568, 15.995], [7.274, 9.53, 21.825], [6.001, 5.874, 20.009], [4.558, 6.03, 22.01], [10.136, 4.282, 23.832], [8.906, 4.294, 20.088], [2.077, 7.781, 23.776], [5.795, 3.952, 19.882], [9.804, 6.032, 22.017], [2.52, 6.13, 19.35], [7.725, 9.445, 19.536], [3.272, 0.698, 20.199], [3.444, 4.279, 22.295], [5.864, 0.281, 19.428], [8.384, 0.922, 20.21], [2.031, 2.531, 21.812], [5.955, 8.206, 19.635], [2.077, 4.275, 23.77], [5.991, 7.539, 17.544], [3.446, 0.778, 22.296], [8.692, 4.28, 22.31], [10.137, 0.78, 23.83], [9.806, 2.532, 22.018], [0.782, 9.526, 23.402], [8.59, 7.693, 20.224], [8.694, 0.78, 22.307], [2.077, 0.776, 23.766], [4.362, 5.837, 12.511], [9.426, 6.163, 19.063], [2.028, 6.035, 21.817], [10.135, 7.776, 23.834], [7.279, 2.534, 21.823], [3.148, 2.418, 17.836], [9.295, 8.312, 14.626], [6.684, 0.141, 15.915], [9.255, 5.859, 15.136], [10.151, 3.018, 14.813], [6.355, 4.134, 16.791], [0.242, 8.97, 16.648], [3.441, 10.416, 13.321], [2.266, 7.901, 15.741], [4.6, 0.717, 15.715], [9.987, 1.762, 17.156], [2.099, 1.629, 11.734], [5.359, 9.215, 12.208], [2.018, 2.265, 15.935], [7.408, 9.064, 17.581], [7.542, 2.434, 18.316], [2.088, 4.706, 12.898], [8.156, 2.976, 13.238]]}, "structure_after_r2SCAN": {"cell_angstrom": [10.5, 10.5, 29.0], "elements": "O O O O Si O O Si Si Si O O Si O O O O Si Si O O O O O Si Si O Si O O O O O Si Si Si O Si Si Si Si O O O O O O Si O O O O O O O O O O Si Si Si O O Si O O Si O O O Si O O O O O Hf O O Hf O O O O Hf O O O O O O O Hf O Hf O Hf O O Hf O O Hf Hf Hf Hf O Hf Hf O O Hf O O Hf O O O O O O Hf Hf O Hf O O O O O Hf Hf Hf O O Hf O Hf O O Hf O O O O O La La O Sr La O O O O O Sr La O O Sr Sr", "tags": "101101000001100010010001011001010111111110001101100101011110111010010001211112222122122111112211122211121112211212122121211121121212222212211222111111111111111111", "positions_angstrom": [[2.766, 5.698, 10.348], [8.428, 9.501, 7.312], [1.243, 2.53, 9.472], [9.722, 4.914, 12.626], [6.46, 1.243, 5.836], [8.508, 6.571, 10.815], [7.334, 5.438, 5.553], [0.918, 10.482, 6.35], [5.293, 10.36, 8.081], [8.407, 6.592, 6.011], [3.147, 2.494, 5.919], [7.796, 2.172, 15.448], [8.641, 8.159, 10.573], [2.041, 4.934, 5.889], [6.105, 4.55, 7.803], [6.341, 0.931, 7.428], [5.361, 0.106, 9.696], [0.314, 2.493, 8.163], [7.405, 8.448, 8.008], [7.358, 9.976, 14.001], [0.814, 1.424, 7.073], [8.409, 8.034, 5.181], [5.873, 8.886, 7.619], [5.155, 5.112, 10.059], [0.693, 5.272, 6.757], [2.471, 6.147, 15.778], [4.909, 1.526, 11.828], [3.574, 0.929, 5.964], [9.287, 2.164, 8.556], [5.033, 2.632, 9.404], [3.861, 0.274, 7.44], [1.3, 5.516, 14.835], [2.281, 0.068, 5.452], [0.807, 9.111, 9.15], [3.44, 1.397, 12.713], [9.242, 2.696, 16.017], [3.955, 5.641, 15.285], [1.523, 6.359, 9.559], [8.763, 2.389, 10.086], [9.426, 5.286, 11.11], [8.134, 8.636, 13.524], [7.872, 6.982, 7.503], [10.147, 10.115, 5.402], [5.003, 0.852, 5.166], [8.683, 8.976, 11.956], [1.793, 7.953, 9.676], [0.218, 3.897, 7.422], [5.657, 1.56, 10.386], [1.106, 10.459, 9.978], [9.927, 5.966, 5.986], [1.153, 6.205, 7.985], [4.609, 7.701, 10.638], [7.592, 0.254, 5.176], [1.672, -0.092, 15.498], [3.555, 4.084, 7.93], [7.298, 1.78, 10.548], [2.224, 5.669, 17.314], [8.688, 3.962, 10.44], [0.984, 1.409, 10.632], [6.264, 4.364, 6.171], [4.277, 6.206, 10.902], [9.87, 8.546, 9.595], [0.331, 5.614, 10.366], [4.898, 4.13, 8.843], [9.908, 1.708, 11.088], [6.743, 2.852, 5.721], [3.355, 4.049, 6.304], [8.973, 4.079, 16.866], [0.94, 9.397, 7.554], [4.732, 4.597, 5.616], [8.635, 9.6, 5.703], [7.393, 8.58, 9.624], [4.56, 9.401, 21.85], [4.673, 6.107, 18.394], [0.702, 6.849, 19.421], [3.238, 2.615, 13.724], [9.596, 2.413, 18.93], [7.329, 0.655, 23.61], [2.031, 9.399, 21.644], [0.789, 2.401, 23.232], [7.328, 7.657, 23.622], [6.846, 4.621, 14.129], [7.328, 4.15, 23.616], [4.885, 4.155, 23.658], [3.492, 9.45, 15.217], [4.885, 7.649, 23.661], [4.564, 2.403, 21.845], [9.773, 9.418, 18.691], [0.61, 1.104, 19.636], [3.143, 4.234, 20.039], [7.31, 5.984, 18.414], [4.59, 8.933, 17.168], [6.034, 2.402, 23.239], [9.807, 9.401, 21.853], [5.584, 6.22, 14.092], [9.728, 6.739, 17.08], [6.532, 1.973, 19.737], [4.887, 0.654, 23.661], [7.28, 5.91, 21.661], [6.032, 9.401, 23.242], [4.753, 8.189, 14.33], [3.362, 7.721, 20.044], [2.267, 2.465, 19.429], [0.783, 5.902, 23.235], [4.164, 9.411, 19.122], [0.899, 9.626, 19.748], [2.147, 9.389, 18.334], [3.446, 7.652, 22.13], [6.028, 5.902, 23.242], [0.703, 3.594, 18.845], [7.088, 7.415, 13.234], [8.693, 7.653, 22.143], [6.661, 6.479, 15.865], [7.278, 9.403, 21.657], [6.008, 5.759, 19.853], [4.562, 5.904, 21.842], [10.141, 4.155, 23.663], [8.84, 4.13, 19.943], [2.082, 7.655, 23.608], [5.819, 3.832, 19.652], [9.809, 5.905, 21.849], [2.521, 6.007, 19.209], [7.749, 9.31, 19.379], [3.336, 0.606, 20.045], [3.448, 4.153, 22.127], [5.876, 0.166, 19.16], [8.378, 0.804, 20.048], [2.035, 2.404, 21.644], [5.961, 8.098, 19.481], [2.082, 4.149, 23.601], [5.995, 7.454, 17.392], [3.45, 0.652, 22.127], [8.696, 4.154, 22.142], [10.142, 0.653, 23.661], [9.811, 2.405, 21.849], [0.787, 9.399, 23.234], [8.607, 7.559, 20.055], [8.699, 0.653, 22.139], [2.082, 0.65, 23.598], [4.308, 5.741, 12.46], [9.448, 6.005, 18.878], [2.032, 5.908, 21.648], [10.14, 7.65, 23.666], [7.284, 2.408, 21.655], [3.142, 2.349, 17.727], [9.34, 8.168, 14.502], [6.579, 0.3, 16.141], [9.253, 5.74, 14.996], [10.158, 3.016, 14.728], [6.391, 4.105, 16.735], [0.184, 8.872, 16.477], [3.446, 10.382, 13.224], [2.276, 7.785, 15.736], [4.457, 0.659, 15.668], [10.004, 1.656, 17.029], [2.126, 1.663, 11.708], [5.399, 9.201, 12.191], [2.075, 2.107, 15.81], [7.424, 8.958, 17.421], [7.499, 2.214, 18.112], [2.017, 4.603, 12.786], [8.109, 2.865, 13.171]]}, "run_times": ["melt and quench of 2 cells with the learned potential PET-MAD, 64 runs (162 atoms): 2,197 to 5,242 s each on 4 vCPUs (AMD EPYC, Intel Xeon).", "r²SCAN relaxation, 128 runs (162 atoms): 117 to 1,333 s each on 16 vCPUs (AMD EPYC, Intel Xeon).", "HSE06 single point, 4 runs (162 atoms): 443 to 691 s each on 16 vCPUs (AMD EPYC)."]}